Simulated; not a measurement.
{"series": "Hyperfine couplings: added H atoms in amorphous In–Ga oxides", "what_changes": "Ga's share of the cations, and the rate of cooling where the members' names differ in it", "about": "These values are gathered from the members' own records, and the series may have further members that aren't given here. A pair of members is compared in the methods that have both. The methods disagree on it if two put it in opposite orders, each by more than any stated margin, and it's otherwise too close to tell if one is within that margin. Signs are counted likewise. A percentage is null where the mean size is within the margin. Agreement between methods doesn't show that they're right.", "quantities": [{"quantity": "the mean over a film of the standard deviation of the whole ESR pattern at charge 0 (with a neutral H atom or a hole on O), in mT", "methods_and_checks": ["Plane-wave PAW DFT in VASP 6.6.1, with the potentials In_d, Ga_d_GW, Zn, O and H, at 450 eV, in a periodic amorphous cell of about 72 metal atoms, made self-consistent at the one k-point (¼, ¼, ¼). Each run begins with a rough one in PBEsol, which in a charged cell gives a BRMIX warning, as it starts from neutral atoms. Every run is a single point at a structure that r²SCAN relaxed in our DFT code, in a cell that a learned potential had quenched. A defect's structure is a minimum from a search about one site. It needn't be the lowest there, nor its charge the stable one. The cell has one defect for about 100 O, and a uniform background cancels any charge. Its O are matched to the perfect film's by the least movement, which also names any vacant site, and a distance from the defect is from the nearest of that site and its H. r²SCAN and LAK are meta-GGAs, and HSE06 is a screened hybrid. A hyperfine coupling, as ESR or ENDOR sees it, is between the cell's one unpaired electron and a nucleus, with the atoms at rest, scalar relativity and no spin–orbit coupling. It has an isotropic (Fermi contact) part and a dipolar one, and its principal values include both. The core's polarisation is included for O, and left out for the metals. The nuclear g-factors are 5.586 for ¹H, −0.758 for ¹⁷O, 1.231 for ¹¹⁵In, 1.344 for ⁶⁹Ga and 0.350 for ⁶⁷Zn, from PySCF's table. An atom's spin is that within its own sphere, so the atoms' spins add up to less than one, and H's small sphere holds only about 37% of a neutral H atom's. The spread is the share of the atoms over which the spin lies, by the participation ratio of their spins' sizes. The pattern's standard deviation is that in field of all the ESR lines together, resolved splittings included, from the couplings of all the cell's In, Ga and H, taken as those isotopes, over all directions, at a g of 2 and in a much greater field. It isn't one line's width, and where one nucleus gives most of it, ESR may see separate lines. In, Ga and Zn count as bonded to O within 2.65, 2.35 and 2.5 Å, and to H within 2.45, 2.2 and 2.25, and H to O within 1.3. Such a form is almost never the stable one, and many sites have none. Of about 2,100, 99% lay over the mean of the two neighbouring charges in HSE06, and a neutral H atom by 1.7 to 3.2 eV. In eight small radicals in r²SCAN, each element's largest principal values were on average within 3% of those of PySCF with all electrons. In another, whose spin lies in a p orbital of O, r²SCAN's isotropic part there was 50% too large, and HSE06's 4%. At a Zn with spin in its d shell, the core's term that is left out can exceed the isotropic coupling. In six defects' cells in r²SCAN, four k-points moved the largest isotropic coupling by at most 3%, though in three the gap closed, so a larger cell, which wasn't tried, might not hold the electron so. LAK's and HSE06's values are at r²SCAN's structure, and would differ at their own. No second code has repeated a film. Against the largest principal values at ten nuclei, of interstitial Zn in ZnSe, H in CaF₂, muonium in MgO and the radicals ZnH, GaO and InO, HSE06's median miss was 5%, with eight within 30%, which passes our bars of 15% and three quarters. r²SCAN's was 5%, and LAK's 6%. But the only Ga and In among them, in GaO and InO, were 46 and 68% too small in HSE06, 30 and 44% in r²SCAN, and 10 and 12% in LAK. We found no measured coupling of a vacancy, or in a film. Sites with no such form, which can be most of them, give no value. Two sites that lead to one form count once, and a quantity is over those that have it in all its methods. The methods share their atoms, so they can agree on a difference that is only the sample's scatter."], "members": [{"member": "In:Ga:Zn = 1:5:0, cooled at 10 K/ps", "note": "Over 5 values, with a standard error of about 0.6. In 3, the form relaxes to another structure in HSE06.", "r²SCAN": 23.1, "LAK": 23.2, "HSE06": 23.3}, {"member": "In:Ga:Zn = 0:1:0, cooled at 10 K/ps", "note": "Over 7 values, with a standard error of about 1.3. In 1, the form relaxes to another structure in HSE06, and ionises. In 1, the form relaxes to another structure in HSE06.", "r²SCAN": 20.5, "LAK": 20.7, "HSE06": 20.6}], "agreement": {"margin": 1.9, "all methods": {"on_each_member's_sign": {"agree": 2, "disagree": 0}, "on_each_pair's_order": {"agree": 1, "disagree": 0}}, "LAK against r²SCAN": {"on_each_member's_sign": {"agree": 2, "disagree": 0}, "on_each_pair's_order": {"agree": 1, "disagree": 0}, "mean_difference": 0.15, "mean_absolute_difference_as_percent_of_the_mean_size": 0.7, "mean_absolute_difference_in_changes_between_members_as_percent_of_their_mean_size": 3.8}, "HSE06 against r²SCAN": {"on_each_member's_sign": {"agree": 2, "disagree": 0}, "on_each_pair's_order": {"agree": 1, "disagree": 0}, "mean_difference": 0.15, "mean_absolute_difference_as_percent_of_the_mean_size": 0.7, "mean_absolute_difference_in_changes_between_members_as_percent_of_their_mean_size": 3.8}}}, {"quantity": "the mean over a film of ¹H's isotropic coupling at an H that isn't a hydroxyl's at charge 0 (with a neutral H atom or a hole on O), in MHz", "methods_and_checks": ["Plane-wave PAW DFT in VASP 6.6.1, with the potentials In_d, Ga_d_GW, Zn, O and H, at 450 eV, in a periodic amorphous cell of about 72 metal atoms, made self-consistent at the one k-point (¼, ¼, ¼). Each run begins with a rough one in PBEsol, which in a charged cell gives a BRMIX warning, as it starts from neutral atoms. Every run is a single point at a structure that r²SCAN relaxed in our DFT code, in a cell that a learned potential had quenched. A defect's structure is a minimum from a search about one site. It needn't be the lowest there, nor its charge the stable one. The cell has one defect for about 100 O, and a uniform background cancels any charge. Its O are matched to the perfect film's by the least movement, which also names any vacant site, and a distance from the defect is from the nearest of that site and its H. r²SCAN and LAK are meta-GGAs, and HSE06 is a screened hybrid. A hyperfine coupling, as ESR or ENDOR sees it, is between the cell's one unpaired electron and a nucleus, with the atoms at rest, scalar relativity and no spin–orbit coupling. It has an isotropic (Fermi contact) part and a dipolar one, and its principal values include both. The core's polarisation is included for O, and left out for the metals. The nuclear g-factors are 5.586 for ¹H, −0.758 for ¹⁷O, 1.231 for ¹¹⁵In, 1.344 for ⁶⁹Ga and 0.350 for ⁶⁷Zn, from PySCF's table. An atom's spin is that within its own sphere, so the atoms' spins add up to less than one, and H's small sphere holds only about 37% of a neutral H atom's. The spread is the share of the atoms over which the spin lies, by the participation ratio of their spins' sizes. The pattern's standard deviation is that in field of all the ESR lines together, resolved splittings included, from the couplings of all the cell's In, Ga and H, taken as those isotopes, over all directions, at a g of 2 and in a much greater field. It isn't one line's width, and where one nucleus gives most of it, ESR may see separate lines. In, Ga and Zn count as bonded to O within 2.65, 2.35 and 2.5 Å, and to H within 2.45, 2.2 and 2.25, and H to O within 1.3. Such a form is almost never the stable one, and many sites have none. Of about 2,100, 99% lay over the mean of the two neighbouring charges in HSE06, and a neutral H atom by 1.7 to 3.2 eV. In eight small radicals in r²SCAN, each element's largest principal values were on average within 3% of those of PySCF with all electrons. In another, whose spin lies in a p orbital of O, r²SCAN's isotropic part there was 50% too large, and HSE06's 4%. At a Zn with spin in its d shell, the core's term that is left out can exceed the isotropic coupling. In six defects' cells in r²SCAN, four k-points moved the largest isotropic coupling by at most 3%, though in three the gap closed, so a larger cell, which wasn't tried, might not hold the electron so. LAK's and HSE06's values are at r²SCAN's structure, and would differ at their own. No second code has repeated a film. Against the largest principal values at ten nuclei, of interstitial Zn in ZnSe, H in CaF₂, muonium in MgO and the radicals ZnH, GaO and InO, HSE06's median miss was 5%, with eight within 30%, which passes our bars of 15% and three quarters. r²SCAN's was 5%, and LAK's 6%. But the only Ga and In among them, in GaO and InO, were 46 and 68% too small in HSE06, 30 and 44% in r²SCAN, and 10 and 12% in LAK. We found no measured coupling of a vacancy, or in a film. Sites with no such form, which can be most of them, give no value. Two sites that lead to one form count once, and a quantity is over those that have it in all its methods. The methods share their atoms, so they can agree on a difference that is only the sample's scatter."], "members": [{"member": "In:Ga:Zn = 1:5:0, cooled at 10 K/ps", "note": "Over 5 values, with a standard error of about 38. In 3, the form relaxes to another structure in HSE06.", "r²SCAN": 1233.0, "LAK": 1235.0, "HSE06": 1248.0}, {"member": "In:Ga:Zn = 0:1:0, cooled at 10 K/ps", "note": "Over 7 values, with a standard error of about 90. In 1, the form relaxes to another structure in HSE06, and ionises. In 1, the form relaxes to another structure in HSE06.", "r²SCAN": 1093.0, "LAK": 1102.0, "HSE06": 1093.0}], "agreement": {"margin": 127.0, "all methods": {"on_each_member's_sign": {"agree": 2, "disagree": 0}, "on_each_pair's_order": {"agree": 1, "disagree": 0}}, "LAK against r²SCAN": {"on_each_member's_sign": {"agree": 2, "disagree": 0}, "on_each_pair's_order": {"agree": 1, "disagree": 0}, "mean_difference": 5.5, "mean_absolute_difference_as_percent_of_the_mean_size": 0.5, "mean_absolute_difference_in_changes_between_members_as_percent_of_their_mean_size": 5.0}, "HSE06 against r²SCAN": {"on_each_member's_sign": {"agree": 2, "disagree": 0}, "on_each_pair's_order": {"agree": 1, "disagree": 0}, "mean_difference": 7.5, "mean_absolute_difference_as_percent_of_the_mean_size": 0.6, "mean_absolute_difference_in_changes_between_members_as_percent_of_their_mean_size": 10.7}}}, {"quantity": "the mean over a film of ⁶⁹Ga's isotropic coupling at the metal with the most spin at charge 0 (with a neutral H atom or a hole on O), in MHz", "methods_and_checks": ["Plane-wave PAW DFT in VASP 6.6.1, with the potentials In_d, Ga_d_GW, Zn, O and H, at 450 eV, in a periodic amorphous cell of about 72 metal atoms, made self-consistent at the one k-point (¼, ¼, ¼). Each run begins with a rough one in PBEsol, which in a charged cell gives a BRMIX warning, as it starts from neutral atoms. Every run is a single point at a structure that r²SCAN relaxed in our DFT code, in a cell that a learned potential had quenched. A defect's structure is a minimum from a search about one site. It needn't be the lowest there, nor its charge the stable one. The cell has one defect for about 100 O, and a uniform background cancels any charge. Its O are matched to the perfect film's by the least movement, which also names any vacant site, and a distance from the defect is from the nearest of that site and its H. r²SCAN and LAK are meta-GGAs, and HSE06 is a screened hybrid. A hyperfine coupling, as ESR or ENDOR sees it, is between the cell's one unpaired electron and a nucleus, with the atoms at rest, scalar relativity and no spin–orbit coupling. It has an isotropic (Fermi contact) part and a dipolar one, and its principal values include both. The core's polarisation is included for O, and left out for the metals. The nuclear g-factors are 5.586 for ¹H, −0.758 for ¹⁷O, 1.231 for ¹¹⁵In, 1.344 for ⁶⁹Ga and 0.350 for ⁶⁷Zn, from PySCF's table. An atom's spin is that within its own sphere, so the atoms' spins add up to less than one, and H's small sphere holds only about 37% of a neutral H atom's. The spread is the share of the atoms over which the spin lies, by the participation ratio of their spins' sizes. The pattern's standard deviation is that in field of all the ESR lines together, resolved splittings included, from the couplings of all the cell's In, Ga and H, taken as those isotopes, over all directions, at a g of 2 and in a much greater field. It isn't one line's width, and where one nucleus gives most of it, ESR may see separate lines. In, Ga and Zn count as bonded to O within 2.65, 2.35 and 2.5 Å, and to H within 2.45, 2.2 and 2.25, and H to O within 1.3. Such a form is almost never the stable one, and many sites have none. Of about 2,100, 99% lay over the mean of the two neighbouring charges in HSE06, and a neutral H atom by 1.7 to 3.2 eV. In eight small radicals in r²SCAN, each element's largest principal values were on average within 3% of those of PySCF with all electrons. In another, whose spin lies in a p orbital of O, r²SCAN's isotropic part there was 50% too large, and HSE06's 4%. At a Zn with spin in its d shell, the core's term that is left out can exceed the isotropic coupling. In six defects' cells in r²SCAN, four k-points moved the largest isotropic coupling by at most 3%, though in three the gap closed, so a larger cell, which wasn't tried, might not hold the electron so. LAK's and HSE06's values are at r²SCAN's structure, and would differ at their own. No second code has repeated a film. Against the largest principal values at ten nuclei, of interstitial Zn in ZnSe, H in CaF₂, muonium in MgO and the radicals ZnH, GaO and InO, HSE06's median miss was 5%, with eight within 30%, which passes our bars of 15% and three quarters. r²SCAN's was 5%, and LAK's 6%. But the only Ga and In among them, in GaO and InO, were 46 and 68% too small in HSE06, 30 and 44% in r²SCAN, and 10 and 12% in LAK. We found no measured coupling of a vacancy, or in a film. Sites with no such form, which can be most of them, give no value. Two sites that lead to one form count once, and a quantity is over those that have it in all its methods. The methods share their atoms, so they can agree on a difference that is only the sample's scatter."], "members": [{"member": "In:Ga:Zn = 1:5:0, cooled at 10 K/ps", "note": "Over 5 values, with a standard error of about 27. In 3, the form relaxes to another structure in HSE06.", "r²SCAN": -90.0, "LAK": -92.0, "HSE06": -84.0}, {"member": "In:Ga:Zn = 0:1:0, cooled at 10 K/ps", "note": "Over 7 values, with a standard error of about 46. In 1, the form relaxes to another structure in HSE06, and ionises. In 1, the form relaxes to another structure in HSE06.", "r²SCAN": -54.0, "LAK": -66.0, "HSE06": -65.0}], "agreement": {"margin": 66.0, "all methods": {"on_each_member's_sign": {"agree": 1, "disagree": 0, "too_close_to_tell": 1}, "on_each_pair's_order": {"agree": 0, "disagree": 0, "too_close_to_tell": 1}}, "LAK against r²SCAN": {"on_each_member's_sign": {"agree": 1, "disagree": 0, "too_close_to_tell": 1}, "on_each_pair's_order": {"agree": 0, "disagree": 0, "too_close_to_tell": 1}, "mean_difference": -7.0, "mean_absolute_difference_as_percent_of_the_mean_size": 9.7, "mean_absolute_difference_in_changes_between_members_as_percent_of_their_mean_size": null}, "HSE06 against r²SCAN": {"on_each_member's_sign": {"agree": 1, "disagree": 0, "too_close_to_tell": 1}, "on_each_pair's_order": {"agree": 0, "disagree": 0, "too_close_to_tell": 1}, "mean_difference": -2.5, "mean_absolute_difference_as_percent_of_the_mean_size": 11.8, "mean_absolute_difference_in_changes_between_members_as_percent_of_their_mean_size": null}}}]}